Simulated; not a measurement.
{"formula": "BaSnGeO5", "space_group": "C2/c", "property": "elastic stiffness", "method": {"name": "r²SCAN, from the stresses under small strains with the atoms relaxed, at 0 K", "program": "dft", "known_error": "In our tests of r²SCAN on semiconductors and insulators without moments, the bulk modulus was typically 6% from the measured one (167 crystals), and the shear modulus 4%, mostly too high (57)."}, "notes": ["The values leave out spin–orbit coupling.", "The remaining notes are on the crystal's structure and ground state.", "The gap in r²SCAN is typically 20 to 30% too narrow, by our tests."], "caution": "Some of these results are doubtful; see the notes after them.", "structure": {"cell": {"a": 7.101, "b": 9.57, "c": 7.412, "beta": 113.46}, "sites": [["Ba", "4e", 0, 0.3382, 0.25], ["Sn", "4a", 0, 0, 0], ["Ge", "4e", 0, 0.6918, 0.25], ["O", "4e", 0, 0.0688, 0.25], ["O", "8f", 0.096, 0.2026, 0.6099], ["O", "8f", 0.1896, 0.4205, 0.9142]], "relaxed_in": "r²SCAN", "starting_structure": "a calculated one from the Alexandria database"}, "values": {"bulk_modulus_GPa": null, "shear_modulus_GPa": null, "young_modulus_GPa": null, "poisson_ratio": null, "elastically_stable": null, "elastic_constants_GPa": null, "density_g_per_cm3": 5.87}, "ground_state": {"method": "r²SCAN", "program": "dft", "energy_above_hull_meV_per_atom": 19, "magnetic_order": "none"}, "notes_on_the_results": {"notes": ["A strain of about 1% moves atoms by up to 0.24 Å, too far for the stresses to be taken as linear in it, so there are no reliable elastic constants. The crystal is very soft along that motion, or unstable. Atoms of the site O1, counting that element's sites in the structure's order, move furthest, one of them roughly along [201], under the strain ε₂ = −1%, ε₄ = +1.5% (x along a and y in the plane of a and b).", "A linear fit to the stresses all the same gives, in GPa, C₁₁ = 176, C₁₂ = 52.8, C₁₃ = 64.8, C₂₂ = 228, C₂₃ = 80.7, C₃₃ = 198, C₄₄ = −81.2, C₅₅ = 65.6, C₆₆ = 37.7, C₁₅ = 37.1, C₂₅ = −0.7, C₃₅ = −22.8, C₄₆ = 27.5 (atoms relaxed under strains of about 1%, x along a and y in the plane of a and b). By those the crystal would be mechanically unstable, but such a fit can't show that it is. These numbers may be far off, and don't count as results."]}, "run_times": {"this_property": ["r²SCAN relaxation in a fixed cell for the elastic constants, 8 runs (16 atoms, 84 k-points): from 12 s (5 steps) to 22 s (6 steps) on 16 vCPUs (AMD EPYC), summing to 2.3 min."]}}